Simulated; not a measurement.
{"formula": "AcMg4In2", "space_group": "R-3m", "property": "Bader charges", "method": {"name": "r²SCAN, with Bader's analysis of the density", "program": "our DFT code", "known_error": "In our tests on over 100 crystals, our DFT code's and VASP's mean charges of an element differed by 0.01 e in the median, and by about 0.3 e at most, in perchlorates, where our DFT code's match a calculation with all the electrons."}, "notes": ["A Bader charge is not an oxidation state: in a salt it's usually smaller, and in an alloy it also counts how the atoms share the space.", "Our own script averages the atoms' charges, and gives any maximum of the density on a bond between two like atoms of a non-metal or metalloid to those atoms.", "Electrons between the atoms, as in an electride, count as an atom's unless the density has a maximum there.", "The values leave out spin–orbit coupling."], "values": {"mean_charges_e": {"Ac": 1.5, "Mg": 1.22, "In": -3.19}, "mean_basin_volumes_Å3": {"Ac": 30.8, "Mg": 10.6, "In": 55.9}}, "structure": {"cell": {"a": 4.922, "c": 26.426}, "sites": [["Ac", "3a", 0, 0, 0], ["Mg", "6c", 0, 0, 0.141], ["Mg", "6c", 0, 0, 0.4325], ["In", "6c", 0, 0, 0.2553]], "relaxed_in": "r²SCAN", "starting_structure": "a calculated one from the Open Quantum Materials Database"}, "ground_state": {"method": "r²SCAN", "program": "our DFT code", "energy_above_hull_meV_per_atom": 18, "magnetic_order": "none"}, "run_times": {"this_property": ["Our DFT code, r²SCAN single point with Bader charges (7 atoms, 500 k-points): 34 s on 4 vCPUs (Intel Xeon)."]}}